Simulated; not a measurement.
{"formula": "Ag2HfTeO6", "space_group": "R3", "property": "band gap", "method": {"name": "HSE06, without phonons or spin–orbit coupling, but for the values that name the coupling", "program": "dft", "known_error": "In our tests on nine compounds of Cu with an early transition metal, HSE06 was usually too wide, by 0.3 eV on average, and in two such oxides of Ag it was within 0.25."}, "notes": ["HSE06's band edges were sought on its k-mesh, at points where the ground state's bands lie at or near their edges, and where its own levels pointed to a narrower gap. So a place that symmetry doesn't fix is usually taken from those bands, and is only rough.", "The change that spin–orbit coupling makes to the gap is from HSE06 made self-consistent with it.", "Coordinates of k are in the reciprocal axes of the conventional cell."], "values": {"band_gap_eV": 2.35, "gap_type": "indirect", "valence_top_at": "near k = (0.31, −0.03, 0.67)", "conduction_bottom_at": "Γ", "least_direct_gap_eV": 2.4, "least_direct_gap_at": "Γ", "band_gap_with_spin_orbit_eV": 2.31, "least_direct_gap_with_spin_orbit_eV": 2.35}, "structure": {"cell": {"a": 5.444, "c": 16.259}, "sites": [["Ag", "3a", 0, 0, 0], ["Ag", "3a", 0, 0, 0.2729], ["Hf", "3a", 0, 0, 0.4749], ["Te", "3a", 0, 0, 0.7951], ["O", "9b", 0.0625, 0.6991, 0.5335], ["O", "9b", 0.0658, 0.344, 0.398]], "relaxed_in": "r²SCAN", "starting_structure": "a calculated one, made by putting other elements into a structure from the Materials Project or the Crystallography Open Database and relaxing it with the learned potential PET-OMat"}, "ground_state": {"method": "r²SCAN", "program": "dft", "energy_above_hull_meV_per_atom": 42, "band_gap_eV": 1.18, "band_gap_with_spin_orbit_eV": 1.14, "magnetic_order": "none"}, "run_times": {"this_property": ["HSE06 single point with band energies, 2 runs (10 atoms): 16 s (25 k-points, bands at 1 k-point) and 39 s (100 k-points, bands at 3 k-points) on 16 vCPUs (AMD EPYC).", "HSE06+SOC single point with band energies (10 atoms, 25 k-points, bands at 1 k-point): 1.7 min on 16 vCPUs (AMD EPYC).", "Together these used 42 vCPU-minutes."]}}